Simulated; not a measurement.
{"formula": "Rb2NaZnF6", "space_group": "Fm-3m", "property": "relaxed structure and formation energy", "method": {"name": "r²SCAN", "program": "dft", "known_error": "On oxides and halides in our tests, it missed measured formation enthalpies by 0.07 eV per atom and volumes by 1% on average. Its competing phases and elements may have used any of our builds. Put on one zero, their energies agreed within 0.13 meV per atom in nine of ten, but about one magnetic run in fifty ended in another state."}, "notes": ["A learned potential took the relaxation's first steps, and DFT finished it. No distortion of lower symmetry was looked for, except any that an order of spins or orbitals brings, so the crystal may be unstable against one.", "The hull is built from a list of measured and predicted phases of these elements, in the same method. Most of those were relaxed by a learned potential and then loosely by DFT, which in a few left the potential's cell as it was.", "The states at the Fermi level are averaged over about 0.1 eV.", "The formation energy is relative to bcc Rb, bcc Na, hcp Zn and F₂ molecules.", "Our list of phases has no other structure of this formula, so none was compared.", "Without a U, r²SCAN can turn an insulating oxide or halide with moments into a metal.", "r²SCAN can give a metal moments that are too large, or that the real one lacks, and can choose the wrong order."], "caution": "Some of these results are doubtful; see the notes after them.", "structure": {"cell": {"a": 8.41}, "sites": [["Rb", "8c", 0.25, 0.25, 0.25], ["Na", "4a", 0, 0, 0], ["Zn", "4b", 0.5, 0.5, 0.5], ["F", "24e", 0.2688, 0, 0]], "relaxed_in": "r²SCAN", "before_relaxation": {"source": "a calculated one from the Alexandria database", "space_group": "Fm-3m", "cell": {"a": 8.601}, "sites": [["Rb", "8c", 0.25, 0.25, 0.25], ["Na", "4a", 0, 0, 0], ["Zn", "4b", 0.5, 0.5, 0.5], ["F", "24e", 0.2686, 0, 0]]}}, "values": {"formation_energy_eV_per_atom": -2.651, "energy_above_hull_meV_per_atom": 0, "cohesive_energy_eV_per_atom": 3.58, "band_gap_eV": 0.0, "states_at_fermi_level_per_eV_per_atom": 0.63, "unenhanced_sommerfeld_coefficient_mJ_per_K2_per_mol_of_atoms": 1.49, "density_g_per_cm3": 4.17, "volume_Å3_per_atom": 14.87, "magnetic_order": "ferromagnetic", "kind_of_order_is_decided_in_this_method": true, "net_moment_μB_per_formula_unit": 1.0, "dimensions_of_bonding": 3, "is_polar": false, "nearest_neighbours_Å": {"Zn–F": 1.94, "Na–F": 2.26, "Rb–F": 2.98}, "neighbours": {"Rb": "12 F at 2.98 Å [RbF₁₂ cuboctahedron]", "Na": "6 F at 2.26 Å [NaF₆ octahedron]", "Zn": "6 F at 1.94 Å [ZnF₆ octahedron]", "F": "1 Zn at 1.94 Å, 1 Na at 2.26 Å and 4 Rb at 2.98 Å"}, "shortest_distances_of_other_pairs_Å": {"Rb–Na": 3.64, "Rb–Zn": 3.64}, "lowest_mixture_of_other_formulas": [{"formula": "Rb3NaZn2F9", "space_group": "P-3m1", "share_of_atoms": 0.75, "formation_energy_eV_per_atom": -2.711, "structure_is_from": "Alexandria"}, {"formula": "RbF2", "space_group": "I4/mmm", "share_of_atoms": 0.15, "formation_energy_eV_per_atom": -2.038, "structure_is_from": "Alexandria"}, {"formula": "NaF", "space_group": "Fm-3m", "share_of_atoms": 0.1, "formation_energy_eV_per_atom": -2.951, "structure_is_from": "the Materials Project"}], "energy_above_that_mixture_meV_per_atom": -17}, "notes_on_the_results": {"notes": ["Through its 6 F, Na shares corners with 6 Zn. Through its 6 F, Zn shares corners with 6 Na. That count leaves out Rb.", "The relaxed crystal is itself among the listed phases, one from Alexandria.", "The Zn ions lie on a symmetry axis and, by a rough count from the net moment, may have their d level partly filled. Uniform strains that split it led to no clearly lower state, but no run started from a Jahn–Teller distortion that alternates from ion to ion. So r²SCAN could have missed a gap that needs such a distortion, or an order of the orbitals or charges."]}, "run_times": {"relaxation_and_ground_state": ["The learned potential PET-MAD, first guess at the structure, which DFT may not use (10 atoms): 13 s on 4 vCPUs (Intel Xeon).", "r²SCAN single point, 13 runs: from 7 s (10 atoms, 5×5×5 k-mesh, spin-polarised, light settings) to 23 s (10 atoms, 1,024 k-points, spin-polarised) on 4 vCPUs, summing to 2.9 min.", "r²SCAN single point, 3 runs (spin-polarised): from 11 s (40 atoms, 64 k-points, light settings) to 35 s (40 atoms, 256 k-points) on 16 vCPUs (AMD EPYC), summing to 58 s.", "r²SCAN relaxation, 2 runs (spin-polarised, 5 steps): 8 s (10 atoms, 7×7×7 k-mesh) and 24 s (20 atoms, 512 k-points) on 16 vCPUs (AMD EPYC).", "r²SCAN single point with band energies (10 atoms, 1,024 k-points, bands at 68 k-points, spin-polarised): 7 s on 16 vCPUs (AMD EPYC).", "r²SCAN single point with band energies (10 atoms, 1,024 k-points, bands at 2 k-points, spin-polarised): 21 s on 4 vCPUs (Intel Xeon).", "Together these used 40 vCPU-minutes."]}}